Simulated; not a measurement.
{"step": "CHCHCHCHCH* → CHCHCHCHC* + H*", "face": "RuAl(110)", "about": "Part of a network of reactions for the thermal atomic layer deposition of RuAl on itself. The slab was cut from the crystal at rev-vdW-DF2's lattice (a = 2.993 Å), and is 6.3 Å thick, with its lowest 50% of atoms held and Al and Ru outermost. In rev-vdW-DF2 its surface energy is 42% above that of the lowest face that was tried, (100), at chemical potentials midway between those of the film's equilibria with its two neighbouring solids. In rev-vdW-DF2's tests of this slab with Cl, CO and an adatom, a finer k-mesh than the energies' moved an energy of adsorption by up to 0.007 eV (0.4%), a wider cell (where the site was the same) by 0.01 eV (0.6%), and more held layers by 0.05 eV (2.7%), where the percentages are of those energies' mean size. The clean slab has no moment in rev-vdW-DF2, but r²SCAN+rVV10 has a magnetic state that is 1 meV an atom lower, which isn't used.", "method": "Plane-wave PAW DFT in our DFT code. rev-vdW-DF2 made the structures and vibrations, from starts that learned potentials proposed, and r²SCAN+rVV10, optB88-vdW and RPBE are single points on those structures. optB88-vdW is close kin to rev-vdW-DF2, so their agreement shows little, and RPBE has no dispersion, so it binds large fragments too weakly. A star marks what is adsorbed. Each fragment is alone in its cell on a clean face, where a film that grows is crowded and rough. Energies are electronic, with no zero-point energy unless they say so. The slab is Al32Ru32, with its lowest 32 atoms held, in a cell of 1.01 nm² by 22.5 Å, with a dipole correction. Its k-mesh is 2×2 shifted for structures and 3×3 for energies, which are extrapolated from a Gaussian smearing of 0.2 eV. Each energy had a search for lower electronic states. rev-vdW-DF2's also tested for a magnet, and the other methods have spin only where it found one. Wavenumbers are with the slab held still, so by the reduced mass the stretch of a bond to one of its atoms is too low, by up to about half where that atom is much the lighter. Reactants and products are each at their lowest found, and apart, from runs that aren't among those timed here. Atoms count as bonded within 1.22 times the sum of their covalent radii plus 0.1 Å, and hollows of different stacking aren't told apart.", "search": "The learned potential PET-MAD began 18 scans and 40 guesses with the bonds half made, and refined the lowest, which it also tried at 24 other places. Another learned potential climbed from 32 copies of the lowest tops. DFT tried 3 of the lowest paths, and a lower one may exist. Moves between sites and conformers are taken to be faster than the step. One calculator jumped between all these structures, which is the likely cause of any warning on its trajectory's energy.", "known_errors": ["Against 15 barriers of small molecules on Ru, Rh, Ir and NiAl, derived from measurements (three are those of functionals that match molecular beams, one of them RPBE), the mean absolute error was 0.41 eV (46% of the mean size) in rev-vdW-DF2, 0.50 (55%) in r²SCAN+rVV10, 0.35 (39%) in optB88-vdW and 0.16 (18%) in RPBE. On average rev-vdW-DF2 put the 7 from the gas 0.56 eV (77%) too low, the 5 splittings on the surface 0.29 eV (31%) too low and the 3 recombinations 0.28 eV (22%) too high. In rev-vdW-DF2, 29 differences between them of over 0.2 eV (0.87 on average) were 58% off, and 86% had the right sign. So rev-vdW-DF2 missed our pass mark (0.2 eV and 25%, with differences under 50% off and 85% right in sign). RPBE met it. Trends between faces are barely tested. No measured case had a halogen, a precursor or a large ligand, or was on Mo or a silicide.", "A random 162 steps were searched again on PET-MAD alone, about three times as hard and from another seed. In rev-vdW-DF2 its top was over 0.1 eV lower (about 14% of a typical barrier) in 24, and that much higher in 11. Only 10 of the lower ones were converged saddles that lead to the products, and those were at most 0.5 eV lower.", "As a test of the program alone, VASP made r²SCAN+rVV10 single points on the same structures for 1099 steps of smaller fragments without spin. Its barriers differed from our DFT code's by a mean 0.004 eV (0.6% of their mean size), and by at most 0.03."], "outcome": "The top is a saddle that was converged on DFT's forces, with a negative curvature along its mode. DFT relaxations from its two sides gave the structures before and after it. Those could stop at 0.05 eV/Å, so either may be a shelf and no true minimum.", "top_above_the_reactants_eV": {"rev-vdW-DF2": 0.11, "r²SCAN+rVV10": 0.21, "optB88-vdW": 0.08, "RPBE": -0.1, "range": "0.31 eV, 248% of their mean size (0.13 eV without RPBE)"}, "reaction_energy_eV": {"rev-vdW-DF2": -0.55, "r²SCAN+rVV10": -0.55, "optB88-vdW": -0.59, "RPBE": -0.76, "range": "0.21 eV, 34% of their mean size (0.04 eV without RPBE)", "signs": "agree"}, "rates": {"about": "By transition-state theory, at kT/h over the highest in free energy of the top and the two sides, with no tunnelling, diffusion or count of equivalent paths. Where two fragments meet, a constant is per site, and is to be multiplied by both coverages. The adsorbate's atoms vibrate harmonically on a rigid slab, with imaginary modes and those under 50 cm⁻¹ raised to that, which understates the entropy of what is loosely bound.", "°C": [200, 300, 400], "forward": {"rev-vdW-DF2_zero_point_change_to_the_top_eV": -0.11, "rev-vdW-DF2_prefactor_over_the_top_at_300_°C_per_s": "3.1e+13", "log10_rate_constant_per_s": {"rev-vdW-DF2": [13.0, 13.1, 13.1], "r²SCAN+rVV10": [12.3, 12.6, 12.8], "optB88-vdW": [13.0, 13.1, 13.1], "RPBE": [13.0, 13.1, 13.1], "range": [0.7, 0.5, 0.3], "range_without_RPBE": [0.7, 0.5, 0.3]}}, "backward": {"rev-vdW-DF2_zero_point_change_to_the_top_eV": -0.01, "rev-vdW-DF2_prefactor_over_the_top_at_300_°C_per_s": "7.5e+12", "log10_rate_constant_per_s": {"rev-vdW-DF2": [5.4, 6.7, 7.6], "r²SCAN+rVV10": [4.8, 6.2, 7.3], "optB88-vdW": [5.0, 6.3, 7.3], "RPBE": [3.2, 4.9, 6.0], "range": [2.2, 1.8, 1.6], "range_without_RPBE": [0.6, 0.5, 0.3]}}}, "in_rev-vdW-DF2": {"apart": {"CHCHCHCHCH*": "C to 1 Al and 2 Ru; H to 1 Ru; C to 1 Ru; C to 1 Al and 1 Ru (×2); C to 2 Ru", "CHCHCHCHC*": "C to 1 Al and 2 Ru (×2); H to 1 Ru", "H*": "H to 2 Ru"}, "along_the_path": {"before": {"eV_against_the_top_on_the_structures_mesh": -0.02, "parting_C1–H2_Å": 1.25, "bonded": "C to 1 Al and 2 Ru (×2); H to 1 Ru (×2)"}, "top": {"eV_against_the_top_on_the_structures_mesh": 0.0, "parting_C1–H2_Å": 1.44, "bonded": "C to 1 Al and 2 Ru (×2); H to 1 Ru (×2)"}, "after": {"eV_against_the_top_on_the_structures_mesh": -0.69, "parting_C1–H2_Å": 2.97, "bonded": "C to 1 Al and 2 Ru (×2); H to 2 Ru; H to 1 Ru"}}, "at_the_top": {"bonds_to_the_slab_Å": {"C1–Ru(s)": [2.02, 2.09], "C1–Al(s)": [2.25], "H2–Ru(s)": [1.68], "C9–Ru(s)": [2.03, 2.15], "C9–Al(s)": [2.29], "H10–Ru(s)": [1.75]}, "own_bonds_Å": {"C1–C3": 1.41, "C3–C5": 1.4, "C5–C7": 1.4, "C7–C9": 1.41, "C9–H10": 1.26}, "bader_charge_e": -1.24, "bader_charges_e": {"C1": -0.63, "C3": -0.03, "C5": -0.01, "C7": -0.03, "C9": -0.59}, "work_function_eV": {"clean": 4.91, "with_it": 4.42}, "d_band_centre_of_the_bonded_atoms_when_clean_eV": -0.83, "largest_move_of_a_slab_atom_Å": 0.19, "wavenumbers_cm-1": "543i 76 153 182 273 331 361 431 466 526 551 585 605 735 841 851 938 1005 1126 1207 1233 1315 1373 1464 1479 1751 1857 3025 3029 3078", "structure_Å": "C1 0.00 0.00 1.48; H2 0.24 1.39 1.73; C3 0.48 -0.52 2.69; H4 1.24 0.04 3.24; C5 0.04 -1.73 3.26; H6 0.50 -2.03 4.20; C7 -0.97 -2.55 2.74; H8 -1.26 -3.42 3.34; C9 -1.66 -2.30 1.53; H10 -2.76 -2.86 1.75; Al(s) 1.40 -0.93 -0.01; Ru(s) 0.39 1.49 0.07; Ru(s) -1.27 -0.85 0.16; Al(s) -0.31 -3.35 0.00; Ru(s) -2.92 -3.21 0.04"}}, "notes": ["In RPBE the top lies below the reactants or the products, so the barrier is only the rise to the higher of those."], "run_times": ["a search for a fragment's poses with the learned potential PET-MAD (74 atoms): 294 s on 16 vCPUs (AMD EPYC).", "a search for a step's saddles with the learned potential PET-MAD (74 atoms): 760 s on 16 vCPUs (Intel Xeon).", "rev-vdW-DF2 search for a saddle and its ends in our DFT code, with the learned potential PET-MAD choosing the steps, 2 runs (74 atoms): 437 to 807 s each on 16 vCPUs (Intel Xeon).", "rev-vdW-DF2 relaxation of a slab in our DFT code (64 atoms): 22 s on 16 vCPUs (AMD EPYC).", "rev-vdW-DF2 single point on a slab in our DFT code, with a search for lower electronic states, 3 runs (64 to 74 atoms): 40 to 566 s each on 16 vCPUs (AMD EPYC, Intel Xeon).", "r²SCAN+rVV10 single point on a slab in our DFT code, with a search for lower electronic states, 2 runs (64 to 74 atoms): 60 to 119 s each on 16 vCPUs (AMD EPYC).", "optB88-vdW single point on a slab in our DFT code, with a search for lower electronic states, 2 runs (64 to 74 atoms): 61 to 82 s each on 16 vCPUs (Intel Xeon).", "RPBE single point on a slab in our DFT code, with a search for lower electronic states, 2 runs (64 to 74 atoms): 22 to 25 s each on 16 vCPUs (AMD EPYC, Intel Xeon).", "searches for saddles and their ends with a learned potential, and not DFT (74 atoms): 27 s on one shared H100.", "rev-vdW-DF2 force constants of an adsorbate by finite differences in our DFT code, 2 runs (74 atoms): 243 to 355 s each on 16 vCPUs (AMD EPYC)."]}